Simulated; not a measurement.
{"formula": "ZnAl3", "space_group": "Pm-3m", "property": "relaxed structure and formation energy", "method": {"name": "r²SCAN", "program": "dft", "known_error": "On alloys and other crystals with few anions or none in our tests, it missed measured formation enthalpies by 0.05 eV per atom and volumes by 1.5% on average. Its competing phases and elements may have used any of our builds. Put on one zero, their energies agreed within 0.13 meV per atom in nine of ten, but about one magnetic run in fifty ended in another state."}, "notes": ["A learned potential took the relaxation's first steps, and DFT finished it. No distortion of lower symmetry was looked for, except any that an order of spins or orbitals brings, so the crystal may be unstable against one.", "The hull is built from a list of measured and predicted phases of these elements, in the same method. Most of those were relaxed by a learned potential and then loosely by DFT, which in a few left the potential's cell as it was.", "The states at the Fermi level are averaged over about 0.1 eV.", "The formation energy is relative to hcp Zn and fcc Al.", "The relaxed crystal is itself among the listed phases, one from the Materials Project."], "caution": "Some of these results are doubtful; see the notes after them.", "values": {"formation_energy_eV_per_atom": 0.041, "energy_above_hull_meV_per_atom": 41, "cohesive_energy_eV_per_atom": 3.02, "band_gap_eV": 0.0, "states_at_fermi_level_per_eV_per_atom": 0.35, "unenhanced_sommerfeld_coefficient_mJ_per_K2_per_mol_of_atoms": 0.82, "density_g_per_cm3": 3.87, "volume_Å3_per_atom": 15.68, "magnetic_order": "none", "dimensions_of_bonding": 3, "is_polar": false, "nearest_neighbours_Å": {"Zn–Al": 2.81}, "neighbours": {"Zn": "12 Al at 2.81 Å [cuboctahedron]", "Al": "4 Zn at 2.81 Å and 8 Al at 2.81 Å [cuboctahedron]"}, "shortest_distances_of_other_pairs_Å": {"Zn–Zn": 3.97}, "lowest_mixture_of_other_formulas": [{"formula": "Al", "share_of_atoms": 0.75}, {"formula": "Zn", "share_of_atoms": 0.25}], "energy_above_that_mixture_meV_per_atom": 41}, "structure": {"cell": {"a": 3.973}, "sites": [["Zn", "1a", 0, 0, 0], ["Al", "3c", 0, 0.5, 0.5]], "relaxed_in": "r²SCAN", "before_relaxation": {"source": "a calculated one from the Materials Project", "space_group": "Pm-3m", "cell": {"a": 3.969}, "sites": [["Zn", "1a", 0, 0, 0], ["Al", "3c", 0, 0.5, 0.5]]}}, "notes_on_the_results": {"notes": ["Another structure of this formula, one from Alexandria in space group R-3m, lies 21 meV per atom below the crystal. That structure has a formation energy of 0.019 eV per atom and 15.6 Å³ per atom, and is listed with 4 atoms in its primitive cell. On its own mesh of k-points, that structure's gap is zero in r²SCAN.", "No moments survive from a start with parallel spins."]}, "run_times": {"relaxation_and_ground_state": ["r²SCAN single point, 3 runs (4 atoms): from 2 s (500 k-points, light settings) to 3 s (500 k-points, spin-polarised, light settings) on 4 vCPUs (AMD EPYC), summing to 8 s.", "r²SCAN relaxation, 2 runs (4 atoms): 4 s (686 k-points, 4 steps) and 7 s (3,456 k-points, 2 steps) on 4 vCPUs (Intel Xeon 6975P-C).", "r²SCAN single point with band energies (4 atoms, 686 k-points, bands at 140 k-points): 4 s on 4 vCPUs (AMD EPYC).", "Together these used 92 vCPU-seconds."]}}